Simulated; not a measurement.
{"formula": "Cu3TiCl2F6", "space_group": "C2/m", "property": "relaxed structure and formation energy", "method": {"name": "r²SCAN+U (U = 1.4 eV on Ti)", "program": "dft", "known_error": "On oxides and halides with a U in our tests, it missed measured formation enthalpies by 0.03 eV per atom and volumes by 1% on average. Its competing phases and elements may have used any of our builds. Put on one zero, their energies agreed within 0.13 meV per atom in nine of ten, but about one magnetic run in fifty ended in another state."}, "notes": ["The hull is built from a list of measured and predicted phases of these elements, in the same method. Most of those were relaxed by a learned potential and then loosely by DFT, which in a few left the potential's cell as it was.", "The energies of the metals with a U, and of O₂, F₂ and Cl₂, each have a shift that is fitted to measured formation enthalpies.", "In our tests on fluorides of Cr and Co, the method favoured the metal's higher valence by about 0.2 eV per metal atom, which bears on the energy above the hull.", "The states at the Fermi level are averaged over about 0.1 eV.", "A label such as Cu1 counts that element's sites, in the structure's order.", "The formation energy is relative to fcc Cu, Ti's fitted energy, Cl₂'s fitted energy and F₂'s fitted energy.", "Our list of phases has no other structure of this formula, so none was compared.", "r²SCAN binds monovalent Cu in halides too weakly against divalent Cu and the metal, by 0.3 to 0.5 eV for each Cu atom in our tests against measurement. So it makes the real CuCl, CuBr and CuI unstable, and halides with less Cu too stable.", "r²SCAN+U can choose the wrong magnetic order, or give one to a crystal that really has none."], "caution": "Some of these results are doubtful; see the notes after them.", "structure": {"cell": {"a": 14.699, "b": 5.514, "c": 4.864, "beta": 96.6}, "sites": [["Cu", "2a", 0, 0, 0], ["Cu", "4f", 0.25, 0.25, 0.5], ["Ti", "2d", 0, 0.5, 0.5], ["Cl", "4i", 0.1946, 0, 0.1851], ["F", "4i", 0.3857, 0, 0.6221], ["F", "8j", 0.0392, 0.2528, 0.7583]], "relaxed_in": "r²SCAN+U (U = 1.4 eV on Ti)", "before_relaxation": {"source": "a calculated one from the Alexandria database", "space_group": "C2/m", "cell": {"a": 14.353, "b": 5.634, "c": 4.872, "beta": 93.88}, "sites": [["Cu", "2a", 0, 0, 0], ["Cu", "4f", 0.25, 0.25, 0.5], ["Ti", "2d", 0, 0.5, 0.5], ["Cl", "4i", 0.2005, 0, 0.1875], ["F", "4i", 0.383, 0, 0.6463], ["F", "8j", 0.0423, 0.2553, 0.7515]]}}, "values": {"formation_energy_eV_per_atom": -2.123, "energy_above_hull_meV_per_atom": 44, "band_gap_eV": 0.0, "states_at_fermi_level_per_eV_per_atom": 0.37, "unenhanced_sommerfeld_coefficient_mJ_per_K2_per_mol_of_atoms": 0.86, "density_g_per_cm3": 3.59, "volume_Å3_per_atom": 16.32, "magnetic_order": "ferromagnetic", "kind_of_order_is_decided_in_this_method": false, "net_moment_μB_per_formula_unit": 1.0, "dimensions_of_bonding": 3, "is_polar": false, "nearest_neighbours_Å": {"Ti–F": 1.84, "Cu–F": 1.95, "Cu–Cl": 2.15}, "neighbours": {"Cu1": "4 F at 1.95 Å and 2 Cl at 2.90 Å [CuF₄Cl₂ octahedron, uneven bonds, angles 81 to 99°]", "Cu2": "2 Cl at 2.15 Å (180° apart), 2 F at 2.44 Å and 2 Cu at 2.76 Å", "Ti": "6 F (2 at 1.84 and 4 at 1.90 Å) [TiF₆ octahedron]", "Cl": "3 Cu (2 at 2.15 and 1 at 2.90 Å, the nearest two 80° apart)", "F1": "1 Ti at 1.84 Å and 2 Cu at 2.44 Å", "F2": "1 Ti at 1.90 Å and 1 Cu at 1.95 Å (Ti–F–Cu 145°)"}, "shortest_distances_of_other_pairs_Å": {"Cu–Ti": 3.68}, "lowest_mixture_of_other_formulas": [{"formula": "CuTiF6", "space_group": "P-1", "share_of_atoms": 0.667, "formation_energy_eV_per_atom": -2.954, "structure_is_from": "the Materials Project"}, {"formula": "Cu3Cl4", "space_group": "I-42m", "share_of_atoms": 0.292, "formation_energy_eV_per_atom": -0.68, "structure_is_from": "OQMD"}, {"formula": "Cu", "share_of_atoms": 0.042}], "energy_above_that_mixture_meV_per_atom": 44}, "notes_on_the_results": {"notes": ["DFT reaches this structure both by itself and after a learned potential has taken the relaxation's first steps. No distortion of lower symmetry was looked for, except any that an order of spins or orbitals brings, so the crystal may be unstable against one.", "Through its 2 Cl and 4 F, Cu1 shares corners with 4 Cu (Cu–Cl–Cu 120°) and 4 Ti. Through its 2 Cl and 2 F, Cu2 shares edges with 2 Cu, and corners with 2 Cu (Cu–Cl–Cu 120°) and 2 Ti. Through its 6 F, Ti shares corners with 8 Cu.", "The magnetic order is undecided, since the lowest states are too close to rank with confidence.", "Occupations of the d shells' natural orbitals, out of 1 for each spin, with U = 1.4 eV on Ti: Ti, 0.26, 0.24, 0.17 × 2, 0.14 in both spins.", "Its Fermi level lies about 0.3 eV below a gap of about 1.2 eV, with 1 hole between them for every 12 atoms.", "The crystal comes out as a metal with its U, which suits insulators: a U favours moments, and an order of charges or orbitals that would open a gap can be missed."]}, "run_times": {"relaxation_and_ground_state": ["The learned potential PET-MAD, first guess at the structure, which DFT may not use (12 atoms): 12 s on 4 vCPUs (Intel Xeon).", "r²SCAN+U single point, 9 runs (12 atoms): from 15 s (96 k-points, light settings) to 31 s (98 k-points, spin-polarised, light settings) on 4 vCPUs (Intel Xeon), summing to 3.6 min.", "r²SCAN+U single point, 9 runs (spin-polarised, light settings): from 14 s (12 atoms, 96 k-points) to 54 s (48 atoms, 24 k-points) on 16 vCPUs (Intel Xeon), summing to 3.9 min.", "r²SCAN+U relaxation, 7 runs (spin-polarised): from 18 s (12 atoms, 72 k-points, 5 steps) to 5.2 min (48 atoms, 120 k-points, 4 steps) on 16 vCPUs (Intel Xeon), summing to 10 min.", "r²SCAN+U single point with band energies, 3 runs (12 atoms, 480 k-points, spin-polarised): from 31 s (bands at 20 k-points) to 56 s (bands at 321 k-points) on 16 vCPUs (Intel Xeon), summing to 2.2 min.", "Together these used 4.7 vCPU-hours."]}}